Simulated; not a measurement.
{"formula": "TlAg5Te4", "space_group": "Immm", "property": "relaxed structure and formation energy", "method": {"name": "r²SCAN+rVV10", "program": "our DFT code"}, "notes": ["A learned potential took the relaxation's first steps, and DFT finished it. No distortion of lower symmetry was looked for, except any that an order of spins or orbitals brings, so the crystal may be unstable against one.", "The values with spin–orbit coupling rest on a further run, with no atom moved. All the others leave it out. In our tests on six compounds, our DFT code and VASP differed by 0.01 eV per atom on average in the coupling's effect on the formation energy.", "The hull is built from a list of measured and predicted phases of these elements, in the same method. Most of those were relaxed by a learned potential and then loosely by DFT, which in a few left the potential's cell as it was.", "In our tests the cohesive energies of 22 transition metals missed by 0.4 eV per atom on average, and a compound carries its elements' errors in proportion.", "Without spin–orbit coupling, which lowers free atoms of Tl, Pb, Bi and Po, the cohesive energy is too high.", "The states at the Fermi level are averaged over about 0.1 eV.", "A label such as Ag1 counts that element's sites, in the structure's order.", "The formation energy is relative to hcp Tl, fcc Ag and trigonal Te.", "Our list of phases has no other structure of this formula, so none was compared."], "values": {"formation_energy_eV_per_atom": -0.052, "energy_above_hull_meV_per_atom": 81, "cohesive_energy_eV_per_atom": 2.87, "band_gap_eV": 0.0, "states_at_fermi_level_per_eV_per_atom": 0.34, "unenhanced_sommerfeld_coefficient_mJ_per_K2_per_mol_of_atoms": 0.79, "density_g_per_cm3": 7.63, "volume_Å3_per_atom": 27.3, "magnetic_order": "none", "formation_energy_with_spin_orbit_eV_per_atom": -0.041, "band_gap_with_spin_orbit_eV": 0.0, "states_at_fermi_level_with_spin_orbit_per_eV_per_atom": 0.31, "dimensions_of_bonding": 3, "is_polar": false, "nearest_neighbours_Å": {"Ag–Te": 2.77, "Tl–Te": 3.24}, "neighbours": {"Tl": "6 Te (4 at 3.24 and 2 at 3.31 Å) [TlTe₆ octahedron, angles 82 to 98°]", "Ag1": "4 Te at 2.77 Å [AgTe₄ square, angles 80 to 100°]", "Ag2": "4 Te (1 at 2.79, 1 at 2.83 and 2 at 2.89 Å) and 2 Ag at 2.99 Å [AgTe₄ tetrahedron, angles 95 to 116°]", "Te1": "4 Ag (2 at 2.77 and 2 at 2.83 Å) and 2 Tl at 3.24 Å", "Te2": "6 Ag (2 at 2.79 and 4 at 2.89 Å) and 1 Tl at 3.31 Å"}, "shortest_distances_of_other_pairs_Å": {"Tl–Ag": 3.97}, "lowest_mixture_of_other_formulas": [{"formula": "Tl4Ag18Te11", "space_group": "I4mm", "share_of_atoms": 0.825, "formation_energy_eV_per_atom": -0.154, "structure_is_from": "the Materials Project"}, {"formula": "Te", "share_of_atoms": 0.1}, {"formula": "Ag2Te", "space_group": "P2_1/c", "share_of_atoms": 0.075, "formation_energy_eV_per_atom": -0.081, "structure_is_from": "the Materials Project"}], "energy_above_that_mixture_meV_per_atom": 81}, "structure": {"cell": {"a": 4.258, "b": 8.433, "c": 15.204}, "sites": [["Tl", "2a", 0, 0, 0], ["Ag", "2d", 0.5, 0, 0.5], ["Ag", "8l", 0, 0.277, 0.3176], ["Te", "4h", 0, 0.2106, 0.5], ["Te", "4i", 0, 0, 0.2175]], "relaxed_in": "r²SCAN+rVV10", "before_relaxation": {"source": "a calculated one from the Alexandria database", "space_group": "Immm", "cell": {"a": 4.376, "b": 8.442, "c": 15.455}, "sites": [["Tl", "2a", 0, 0, 0], ["Ag", "2d", 0.5, 0, 0.5], ["Ag", "8l", 0, 0.2786, 0.3185], ["Te", "4h", 0, 0.2084, 0.5], ["Te", "4i", 0, 0, 0.2167]]}}, "notes_on_the_results": {"notes": ["Through its 6 Te, Tl shares edges with 2 Tl and 10 Ag, and corners with 8 Ag. Through its 4 Te, Ag1 shares edges with 2 Tl and 2 Ag, and corners with 4 Tl and 8 Ag (Ag–Te–Ag 97°). Through its 4 Te, Ag2 shares edges with 2 Tl and 3 Ag, and corners with 1 Tl and 12 Ag (Ag–Te–Ag 95 to 159°).", "The relaxed crystal is itself among the listed phases, one from Alexandria.", "No lower state came from starting with parallel spins."], "on_the_method": {"known_error": "On compounds with a large volume per atom in our tests, it missed measured formation enthalpies by 0.06 eV per atom and volumes by 1.7% on average. Its competing phases and elements may have used any of our builds. Put on one zero, their energies agreed within 0.13 meV per atom in nine of ten, but about one magnetic run in fifty ended in another state."}}, "run_times": {"relaxation_and_ground_state": ["The learned potential PET-MAD, first guess at the structure, which DFT may not use (10 atoms): 11 s on 4 vCPUs (Intel Xeon).", "Our DFT code, r²SCAN+rVV10 single point, 5 runs (10 atoms): from 15 s to 36 s (both of those: 135 k-points, spin-polarised, light settings) on 4 vCPUs (Intel Xeon), summing to 1.9 min.", "Our DFT code, r²SCAN+rVV10 relaxation (10 atoms, 135 k-points, 7 steps): 67 s on 4 vCPUs (Intel Xeon Platinum 8124M).", "Our DFT code, r²SCAN+rVV10 single point with band energies (10 atoms, 192 k-points, bands at 176 k-points): 66 s on 4 vCPUs (Intel Xeon 6975P-C).", "Our DFT code, r²SCAN+rVV10 single point with density of states (10 atoms, 80 k-points, 640-point k-mesh for the density of states): 19 s on 4 vCPUs (AMD EPYC 9R45).", "Our DFT code, r²SCAN+rVV10+SOC single point with density of states (10 atoms, 80 k-points, 640-point k-mesh for the density of states): 40 s on 16 vCPUs (AMD EPYC).", "Together these used 29 vCPU-minutes."]}}